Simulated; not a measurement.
{"material": "amorphous SiO₂/largely crystalline HfO₂ with an oxide layer of 75% Na and 25% In", "family": "dipole layers between amorphous silica and largely crystalline hafnia", "design": {"dopant": "In", "codopant": "Na", "share": 75}, "added_cations_1e14_per_cm2": {"In": 1.81, "Na": 5.44}, "method": "Learned potentials made this structure. NEP89 quenched the two films, and PET-MAD relaxed them, and then, with every mass set to 25 u, melted the middle of the stack at 5000 K, held it at 3200 K for 4.5 ps, cooled it to 1400 K in 9 ps and then to 100 K, and relaxed it. r²SCAN at 500 eV (PAW, Γ point, dipole correction) then relaxed it for up to 12 steps, towards 0.12 eV/Å. Atoms tagged 0 stayed where the potentials put them, and those tagged 2 moved as one body. The undoped stacks' and crystalline oxides' values were calculated beforehand in the DFT code, with the same PAW files. A threshold shift is the vacuum step of a blank, which is the same stack with a layer of HfO₂, less this stack's.", "check_against_measurements": "This method missed its check: for six elements, differences between mean shifts were 0.32 V off, where 0.25 was allowed and predicting no change gives 0.44. That supports a large change's direction, and not its size. The other quantities are unchecked. No measured shift was compared for In. No measured shift was compared for Na.", "limits": "There is no silicon channel, gate metal or fixed charge, and the layer was put at the interface by hand. The potentials have no explicit long-range electrostatics. PET-MAD's energies favour large dipoles more than r²SCAN's do, so it probably exaggerates differences between layers. The slab's free faces can set its gap. The melt's height is fixed by an assumed volume for each oxide, which the added thickness mostly repeats.", "note": "This is one small glass. Its step scatters from glass to glass by 0.6 to 1.2 V, depending on the layer, so only the mean of many is a prediction. A state's shares are as the DFT code divides it among the atoms, and another division would give other shares.", "zero_of_the_shifts": "The blank only adds HfO₂ to HfO₂, which should shift nothing, yet its vacuum step lies 0.26 ± 0.05 V from that of the stack with no layer, for an unknown cause. So the zero of these shifts is unsure by about that much, and those from the blank were mostly more negative than the measured ones.", "threshold_shift_of_all_cells_V": {"mean": -1.382, "standard_error": 0.087, "cells": 126, "mean_from_the_stack_with_no_layer": -1.115}, "r2SCAN": {"vacuum_step_hafnia_less_silica_eV": -0.467, "slab_gap_eV": 3.182, "highest_filled_state_shares": {"O": 0.94, "Si": 0.0, "Hf": 0.05, "Na": 0.01, "In": 0.0}, "lowest_empty_state_shares": {"O": 0.52, "Si": 0.04, "Hf": 0.05, "Na": 0.01, "In": 0.39}, "threshold_shift_V": -0.809, "largest_force_left_eV_per_angstrom": 0.084, "dopants": {"In": {"effective_coordination_number": 4.97, "oxygen_bond_angstrom": 2.14, "share_of_its_oxygens_on_Si": 0.33, "share_of_its_oxygens_on_Hf": 0.67}, "Na": {"effective_coordination_number": 3.77, "oxygen_bond_angstrom": 2.333, "share_of_its_oxygens_on_Si": 0.48, "share_of_its_oxygens_on_Hf": 0.57}}, "Si_O_Si_bridges": 44, "oxygens_on_one_Si": 8, "O_O_bonds": 0}, "structure_from_the_learned_potentials": {"cell_angstrom": [10.5, 10.5, 28.0], "elements": "O O O O O O Si O Si Si Si O O O O O Si Si Si O O O O O O Si Si Si O O O Si O O O O Si O O O O Si O O O O Si Si O O Si Si O O Si O O O O O Si Si Si Si O O O Si O O O Si O O Hf O O Hf Hf Hf O O O Hf O O O O Hf O O O Hf O O Hf O O O O Hf O Hf O O Hf O O O O O O Hf Hf Hf O Hf Hf O O O Hf Hf O Hf O O O Hf O Hf O O O O O O O O Hf Hf O O Hf O Na Na O Na O Na O Na In In O O Na", "tags": "01000110010010111010110110011101111010000110111101110000110000011010101022221112112112212212212122211122122221112211111112221112121121212122221111111111111111", "positions_angstrom": [[2.609, 7.785, 8.096], [7.152, 4.256, 11.073], [5.663, 5.964, 8.313], [4.306, 8.141, 6.148], [8.296, 1.01, 5.984], [8.06, 8.177, 11.718], [8.377, 1.0, 11.557], [8.242, 5.737, 7.308], [5.286, 4.387, 8.247], [9.052, 7.229, 12.615], [10.488, 8.053, 6.262], [6.395, 3.799, 7.238], [4.826, 5.023, 13.531], [2.153, 3.563, 5.528], [5.251, 3.645, 9.661], [1.202, 9.908, 9.273], [1.813, 4.512, 11.596], [8.825, 5.439, 5.822], [1.287, 8.304, 8.888], [3.838, 4.085, 7.585], [5.115, 1.267, 10.154], [2.033, 5.992, 12.186], [0.274, 1.742, 5.818], [7.522, 1.879, 10.5], [4.149, 7.832, 14.708], [6.728, 1.001, 6.315], [0.624, 3.317, 6.062], [4.149, 8.654, 13.291], [7.808, 6.445, 9.604], [9.513, 0.21, 10.65], [6.477, 1.127, 7.943], [5.779, 0.206, 9.138], [0.652, 3.816, 12.411], [6.623, 9.593, 10.031], [5.53, 2.684, 12.31], [6.797, 8.0, 7.332], [0.339, 3.624, 9.214], [1.538, 8.068, 5.744], [9.853, 0.628, 8.012], [2.889, 5.972, 6.073], [6.051, 10.086, 5.891], [1.542, 7.489, 11.894], [0.676, 2.058, 9.672], [4.785, 4.361, 5.168], [5.437, 8.556, 12.291], [1.509, 4.456, 9.988], [4.309, 3.668, 12.971], [0.043, 0.553, 9.446], [9.567, 6.902, 5.524], [9.4, 4.209, 9.636], [6.799, 9.154, 11.586], [8.355, 5.164, 10.483], [9.976, 4.324, 5.492], [4.895, 9.647, 8.212], [7.15, 6.618, 8.125], [6.222, 2.207, 5.331], [0.118, 7.858, 12.608], [1.292, 7.577, 10.31], [7.487, 4.775, 5.059], [0.604, 3.731, 7.616], [3.409, 4.463, 6.051], [5.507, 8.925, 6.894], [6.265, 3.812, 5.617], [6.191, 2.808, 10.747], [2.725, 8.454, 12.48], [0.049, 7.833, 7.914], [9.064, 1.814, 12.703], [2.859, 7.511, 6.512], [9.145, 5.836, 11.734], [9.984, 9.557, 5.913], [7.266, 0.036, 12.348], [9.77, 0.587, 6.405], [8.972, 3.597, 20.927], [1.979, 8.848, 20.934], [7.222, 10.262, 21.412], [3.722, 1.202, 22.941], [9.159, 4.256, 17.454], [2.086, 6.67, 18.809], [1.65, 1.466, 19.069], [5.474, 2.349, 22.515], [8.483, 7.025, 14.052], [6.718, 5.132, 16.475], [3.728, 8.893, 22.892], [5.501, 8.741, 18.768], [0.827, 3.53, 15.612], [1.975, 6.126, 21.124], [7.225, 6.453, 22.937], [7.294, 4.627, 19.32], [7.224, 5.012, 21.411], [1.975, 3.598, 20.93], [5.702, 9.664, 16.939], [5.477, 3.595, 20.928], [3.723, 10.261, 21.416], [3.754, 2.658, 14.155], [8.974, 8.846, 20.931], [3.654, 9.253, 16.133], [0.225, 6.452, 22.939], [5.472, 0.874, 21.127], [7.224, 1.203, 22.937], [1.712, 9.127, 15.937], [10.282, 2.867, 13.857], [0.85, 1.24, 14.18], [8.973, 2.35, 22.512], [3.725, 3.644, 22.886], [8.884, 9.478, 16.838], [1.976, 7.597, 22.517], [1.974, 0.876, 21.126], [0.223, 1.204, 22.939], [3.726, 6.451, 22.937], [6.584, 2.043, 18.377], [6.736, 1.612, 15.62], [0.092, 2.74, 19.031], [0.224, 10.263, 21.415], [3.724, 5.012, 21.411], [8.583, 3.003, 18.934], [0.549, 5.354, 19.269], [4.573, 1.989, 17.914], [7.713, 3.455, 16.139], [2.013, 5.693, 17.129], [4.773, 3.809, 17.311], [2.518, 2.9, 17.905], [5.475, 7.598, 22.513], [1.974, 2.349, 22.515], [0.223, 8.894, 22.89], [5.711, 5.252, 18.299], [3.662, 0.659, 19.211], [7.072, 10.012, 19.167], [8.974, 0.873, 21.124], [0.808, 4.142, 17.568], [5.472, 8.846, 20.928], [7.445, 0.303, 17.298], [3.878, 5.651, 19.27], [5.475, 6.124, 21.122], [8.588, 3.795, 14.512], [7.222, 8.895, 22.887], [0.588, 7.906, 18.345], [7.224, 3.646, 22.889], [6.466, 7.173, 18.304], [0.221, 3.645, 22.886], [0.224, 5.013, 21.412], [8.975, 7.598, 22.516], [8.975, 6.125, 21.125], [0.312, 10.432, 19.313], [0.297, 9.572, 17.414], [3.207, 3.698, 11.754], [3.713, 5.553, 15.426], [0.612, 9.617, 13.956], [1.3, 0.81, 17.202], [3.205, 2.424, 9.721], [3.945, 0.922, 16.274], [7.658, 7.244, 16.049], [8.763, 1.817, 17.223], [7.058, 5.259, 13.394], [2.177, 1.881, 15.583], [5.313, 1.265, 14.249], [4.114, 10.147, 13.971], [3.638, 8.269, 17.942], [9.021, 7.268, 19.14]]}, "structure_after_r2SCAN": {"cell_angstrom": [10.5, 10.5, 28.0], "elements": "O O O O O O Si O Si Si Si O O O O O Si Si Si O O O O O O Si Si Si O O O Si O O O O Si O O O O Si O O O O Si Si O O Si Si O O Si O O O O O Si Si Si Si O O O Si O O O Si O O Hf O O Hf Hf Hf O O O Hf O O O O Hf O O O Hf O O Hf O O O O Hf O Hf O O Hf O O O O O O Hf Hf Hf O Hf Hf O O O Hf Hf O Hf O O O Hf O Hf O O O O O O O O Hf Hf O O Hf O Na Na O Na O Na O Na In In O O Na", "tags": "01000110010010111010110110011101111010000110111101110000110000011010101022221112112112212212212122211122122221112211111112221112121121212122221111111111111111", "positions_angstrom": [[2.609, 7.785, 8.096], [7.259, 4.33, 11.001], [5.663, 5.964, 8.313], [4.306, 8.141, 6.148], [8.296, 1.01, 5.984], [8.328, 8.328, 11.574], [8.456, 1.033, 11.566], [8.242, 5.737, 7.308], [5.286, 4.387, 8.247], [9.225, 7.352, 12.534], [10.488, 8.053, 6.262], [6.395, 3.799, 7.238], [4.989, 5.159, 13.289], [2.153, 3.563, 5.528], [5.314, 3.617, 9.649], [1.22, 9.902, 9.258], [1.894, 4.476, 11.569], [8.825, 5.439, 5.822], [1.29, 8.298, 8.885], [3.838, 4.085, 7.585], [5.178, 1.198, 10.18], [2.136, 5.956, 12.146], [0.274, 1.742, 5.818], [7.648, 1.935, 10.487], [4.479, 7.878, 14.521], [6.728, 1.001, 6.315], [0.624, 3.317, 6.062], [4.388, 8.646, 13.087], [7.847, 6.503, 9.586], [9.584, 0.241, 10.663], [6.477, 1.127, 7.943], [5.813, 0.188, 9.125], [0.66, 3.801, 12.29], [6.791, 9.611, 9.903], [5.687, 2.737, 12.24], [6.797, 8.0, 7.332], [0.422, 3.634, 9.217], [1.538, 8.068, 5.744], [9.853, 0.628, 8.012], [2.889, 5.972, 6.073], [6.051, 10.086, 5.891], [1.694, 7.463, 11.847], [0.72, 2.058, 9.65], [4.785, 4.361, 5.168], [5.645, 8.44, 12.069], [1.647, 4.42, 9.948], [4.486, 3.748, 12.887], [0.074, 0.562, 9.431], [9.567, 6.902, 5.524], [9.51, 4.286, 9.63], [6.971, 9.162, 11.45], [8.466, 5.25, 10.457], [9.976, 4.324, 5.492], [4.895, 9.647, 8.212], [7.15, 6.618, 8.125], [6.222, 2.207, 5.331], [0.314, 7.897, 12.599], [1.33, 7.538, 10.284], [7.487, 4.775, 5.059], [0.604, 3.731, 7.616], [3.409, 4.463, 6.051], [5.507, 8.925, 6.894], [6.265, 3.812, 5.617], [6.356, 2.904, 10.718], [2.925, 8.413, 12.343], [0.049, 7.833, 7.914], [9.11, 1.761, 12.782], [2.859, 7.511, 6.512], [9.261, 5.937, 11.687], [9.984, 9.557, 5.913], [7.283, 0.063, 12.279], [9.77, 0.587, 6.405], [9.475, 3.738, 20.664], [2.482, 8.989, 20.671], [7.725, 10.402, 21.15], [4.225, 1.343, 22.678], [9.546, 4.387, 17.23], [2.535, 6.79, 18.572], [2.197, 1.605, 18.774], [5.977, 2.49, 22.252], [8.603, 7.224, 13.951], [7.094, 5.545, 16.265], [4.23, 9.034, 22.63], [5.956, 8.935, 18.544], [1.113, 3.668, 15.362], [2.478, 6.267, 20.862], [7.728, 6.593, 22.674], [7.76, 4.747, 19.048], [7.727, 5.152, 21.148], [2.478, 3.739, 20.667], [6.159, 9.787, 16.694], [5.98, 3.736, 20.666], [4.226, 10.402, 21.153], [4.099, 2.784, 14.149], [9.477, 8.987, 20.668], [4.025, 9.308, 15.926], [0.728, 6.593, 22.676], [5.975, 1.015, 20.864], [7.727, 1.344, 22.674], [2.099, 9.18, 15.732], [10.389, 2.901, 13.833], [1.075, 1.333, 14.007], [9.476, 2.49, 22.249], [4.228, 3.784, 22.624], [9.33, 9.572, 16.605], [2.479, 7.738, 22.254], [2.477, 1.016, 20.863], [0.726, 1.344, 22.676], [4.229, 6.591, 22.674], [7.136, 2.14, 18.2], [6.801, 1.782, 15.64], [0.611, 2.853, 18.724], [0.727, 10.404, 21.152], [4.227, 5.152, 21.148], [9.081, 3.093, 18.691], [1.005, 5.473, 19.016], [5.14, 2.013, 17.466], [7.837, 3.69, 16.104], [2.45, 5.819, 16.882], [5.545, 3.87, 17.05], [3.053, 2.992, 17.497], [5.978, 7.739, 22.25], [2.477, 2.49, 22.252], [0.726, 9.035, 22.627], [6.172, 5.475, 18.13], [4.221, 0.796, 18.876], [7.572, 10.15, 18.917], [9.477, 1.014, 20.862], [1.219, 4.282, 17.294], [5.975, 8.987, 20.665], [7.919, 0.433, 17.066], [4.325, 5.733, 19.013], [5.978, 6.264, 20.859], [8.654, 3.853, 14.419], [7.724, 9.035, 22.624], [1.044, 8.032, 18.162], [7.727, 3.786, 22.626], [6.954, 7.365, 18.215], [0.724, 3.786, 22.623], [0.727, 5.154, 21.149], [9.478, 7.739, 22.253], [9.478, 6.266, 20.862], [0.838, 10.588, 19.07], [0.726, 9.68, 17.213], [3.271, 3.643, 11.783], [4.119, 5.643, 15.292], [0.961, 9.696, 13.81], [1.726, 0.912, 16.958], [3.27, 2.297, 9.85], [4.264, 0.889, 15.952], [8.002, 7.61, 15.965], [9.2, 1.95, 16.879], [7.177, 5.511, 13.544], [2.492, 1.984, 15.342], [5.616, 1.265, 14.039], [4.389, 10.182, 13.642], [4.093, 8.357, 17.74], [9.461, 7.322, 18.85]]}, "run_times": ["melt and quench of 2 cells with the learned potential PET-MAD, 64 runs (158 atoms): 2,750 to 7,012 s each on 4 vCPUs (AMD EPYC, Intel Xeon).", "r²SCAN relaxation, 126 runs (158 atoms): 117 to 786 s each on 16 vCPUs (AMD EPYC, Intel Xeon).", "HSE06 single point, 4 runs (158 atoms): 365 to 646 s each on 16 vCPUs (AMD EPYC)."]}